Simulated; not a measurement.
{"title": "A matched pair for the selective deposition of Ru: RuO₄, with no inhibitor, on Ru(0001) and on bare HfO₂", "precursor": "RuO₄ [ruthenium tetroxide]", "co-reactant": "H₂ [hydrogen]", "series": ["Selective deposition: each precursor, with no inhibitor, on two surfaces. The first is bare Ru(0001), and the second is bare amorphous HfO₂", "Selective deposition: RuO₄ [ruthenium tetroxide], with no inhibitor, on two surfaces. The first is bare Ru(0001), and the second is each member in turn"], "method": "Plane-wave PAW DFT, on periodic slabs. Learned potentials quenched any glass and proposed the poses and paths, and r²SCAN+rVV10 refined the lowest, so it gives the structures, bond lengths and charges. The other functionals' energies are single points on those structures, with hybrids only where the slab has a gap. A lower pose or path may exist, and only a few sorts of first reaction were searched.", "known_errors": "Such calculations failed our test of whether they predict a measured selectivity. A kinetic rule, which we fixed beforehand, turned their energies into a call of growth on one surface, on the other, or with no selectivity. It was right for 22 of 50 published cases (44%), where always saying “no selectivity” is right for 25. Of the 25 selective cases it got 6 and had 3 backwards, and it called 9 of the other 25 selective. Where all the functionals agreed it was right for 19 of 38. On 24 further cases it got 11, as does that same guess. This tests the slabs, the energies and that rule together, and says nothing of any one energy's accuracy. The simpler comparisons of rates that are given here weren't tested themselves, and neither they nor the methods' agreement should be read as a forecast of whether or where a film grows. Each surface is one small, ideal patch, which is taken to stay as it is. A rate is that of the most reactive site that was found, however scarce, so a face with few such sites can seem as reactive as one with many. Steps, grain boundaries, dirt, later reactions, the precursor's decomposition in the gas and the growth of nuclei are left out, so a ratio of first steps' rates isn't a film's selectivity. This method's transition states missed our check against measurements: r²SCAN+rVV10 put 18 of 19, mostly of small molecules on silicon and metals, lower against the gas than experiments do, and was off by 0.38 eV on average (76% of their mean size, or 3.7 decades in a rate at 250 °C), and rev-vdW-DF2 by 0.30 eV (59%). A second check judged r²SCAN+rVV10's mean errors by pass marks that we fixed beforehand. Its measurements are mostly of small molecules, and its desorptions mostly of weakly bound ones, near 200 K. The 55 free-energy barriers to desorption from metals were 22% off, mostly too high, which passes, but is no better than guessing one value for all (rev-vdW-DF2 was 30% off, mostly too low, and misses). Without Au and Ag r²SCAN+rVV10's error is 32%, which would miss. The 31 on bare oxides and graphite were 18% off, which passes (rev-vdW-DF2 was 29% off, and misses). The 20 prefactors of desorption were 1.5 decades off, mostly too high, which only just passes, but is no better than guessing one value for all. The 16 free-energy barriers to a first reaction on metals were 26% off, mostly too low, which misses (rev-vdW-DF2 was 26% off, mostly too low, and misses). The 14 free-energy barriers to a layer's decomposition on metals were 51% off, mostly too high, which misses, and is no better than guessing one value for all (rev-vdW-DF2 was 50% off, and misses). The worst was four times too high, in a perfect layer that left its fragments no free site, and 3 more layers gave no value. The 10 chances that a precursor reacts at a collision were 4.2 decades off, too high in 8, which misses, and is no better than guessing one value for all (rev-vdW-DF2 was 4.0 decades off, too high in 8, and misses). About half of those references are our estimates from the dose that saturates a face, whereas the calculation is for its best site. The 12 chances that H₂ or CH₄ reacts at a collision with a metal were 1.6 decades off, too high in 12, which passes (rev-vdW-DF2 was 1.0 decades off, too high in 10, and passes). The 43 full layers' densities were 27% off, which misses. On metals the outcome was right for 42 of 43 molecules that react on heating, and 18 of 27 that leave whole, which misses. Another 5 of its slowest cases hadn't ended. No rate was checked for a precursor of Mo, Ru or Hf, on a native oxide, or for any precursor on a layer.", "definitions": "Energies are electronic ones, in eV, with no zero-point term. A binding energy, a top and a reaction energy count from the surface and the molecule apart, and are negative where they lie lower. A reaction's top is its highest saddle, or what stands in for one, and its products may lie higher still. Its barrier is that top above the whole molecule's bound state, as it's given. No barrier was searched between that state and the gas or a path's start, so the desorption barrier is taken as the binding's size. A reaction's values are those of the site where its path was followed, and its product may lie lower at another. A table of the fastest reaction's rates takes each method's own fastest at each temperature. A star marks what is bound to the surface, and ·H a molecule or ligand that has taken up a hydrogen.", "rates": {"about": "Rates are by transition-state theory, from each named method's energies on r²SCAN+rVV10's structures, with a value for each temperature. The spread is the range of the methods' logarithms. rev-vdW-DF2 and optB88-vdW are close kin, so their agreement shows little. Gases are ideal, with their translation, rigid rotation, symmetry number and spin. Calculated vibrations are r²SCAN+rVV10's harmonic ones, of the whole molecule and of the surface's light atoms that it engages. A small imaginary one counts as real, and any under 50 cm⁻¹ is raised to that. Every site is taken to cover 0.2 nm², to match the calculated one, to ignore its neighbours and to trap each molecule that strikes it while it's empty. Desorption follows from that by detailed balance. “At once” marks a constant over kT/h, about 10¹³ s⁻¹, where this theory fails and no spread is given. A reaction's rate is how fast an unreacted site is converted for good, if that were its only reaction. A product can fall back until its by-product leaves, or until a further step uses it up, which is assumed to take a second. Only the time that a site spends unreacted is counted, so a rate can exceed that step's. An H atom that splits off an arriving molecule on a metal is assumed not to return. The rate includes the wait for a molecule, so it can't exceed the collisions, and methods that all reach that limit may still differ on the barrier. Tunnelling, other conformers and a weakly bound molecule's free gliding are left out, so the spread isn't the whole error. These are single steps on an ideal face, and not rates of growth.", "celsius": [150, 250, 350], "pressures_Pa": {"precursor": 10, "co-reactant": 100}}, "surfaces": {"Ru(0001)": {"is": "bare Ru(0001)", "work_function_eV": {"r²SCAN+rVV10": 5.15}}, "bare HfO₂": {"is": "bare amorphous HfO₂", "note": "This is one patch of 1.2 nm² of one glass, whose sites differ from each other and from other patches'.", "slab's_band_edges_from_the_vacuum_eV": {"r²SCAN+rVV10": {"highest_filled": -7.09, "lowest_empty": -2.8}, "HSE06-D3(BJ)": {"highest_filled": -7.79, "lowest_empty": -2.43}}}}, "precursor_on_the_clean_surfaces": {"Ru(0001)": {"cell": "1.01 nm², 64 atoms before the gas, 3×3 k-points and 540 eV", "doubts": ["Some of these results are doubtful; see the notes after them."], "whole_molecule": {"held_by": "9 bonds between its O and the face's Ru and 1 bond between its Ru and the face's Ru", "shortest_distances_Å": {"its O to the face's Ru": 2.13, "its Ru to the face's Ru": 2.78}, "its_most_stretched_bond": "Ru–O, by 17%", "bader_charge_of_the_bound_molecule_e": -1.9, "binding_energy_eV": {"r²SCAN+rVV10": -4.76, "rev-vdW-DF2": -4.09, "optB88-vdW": -4.15, "spread": "0.67 eV (14%)"}, "vibrations": "calculated", "desorption": {"log10_prefactor_per_second_at_250_C": 16.8, "log10_rate_constant_per_second": {"r²SCAN+rVV10": [-39.2, -28.5, -21.2], "rev-vdW-DF2": [-31.1, -21.9, -15.7], "optB88-vdW": [-31.9, -22.5, -16.2], "spread": [8.1, 6.6, 5.5]}}}, "fastest_reaction_by_r²SCAN+rVV10_at_250_C": {"equation": "RuO₄ → RuO₃* + O*", "doubts": ["Some of these results are doubtful; see the notes after them."], "sort": "scission of its Ru–O bond", "lengths_at_its_top_Å": {"Ru–O, parting": 2.31}, "bader_charge_of_the_gas's_atoms_at_its_end_e": -2.4, "barrier_eV": "Its top lies below the bound state that is given.", "top_eV": {"r²SCAN+rVV10": -5.26, "rev-vdW-DF2": -4.54, "optB88-vdW": -4.56, "spread": "0.72 eV (14%)"}, "reaction_energy_eV": {"r²SCAN+rVV10": -5.64, "rev-vdW-DF2": -4.83, "optB88-vdW": -4.86, "spread": "0.81 eV (14%)"}, "vibrations": "calculated", "notes_on_the_results": {"doubts": ["One of its bonds parts where no saddle was located, so its saddle is that of another stage.", "Its reaction energy is that of a lower form of the product, to which no way was calculated."]}}, "log10_rate_of_the_fastest_reaction_per_site_per_second": {"r²SCAN+rVV10": [4.3, 4.3, 4.2], "rev-vdW-DF2": [4.3, 4.3, 4.2], "optB88-vdW": [4.3, 4.3, 4.2], "spread": [0.0, 0.0, 0.0]}, "notes_on_the_results": {"doubts": ["The search for poses also met a reacted state (RuO₄ → RuO₂* + O* + O*) at about -6.7 eV in r²SCAN+rVV10, below the bound molecule and every product on the surface that is given. No path to it is given, so the molecule may be held more firmly than these values and rates suggest.", "One of its paths starts from a minimum at about -5.3 eV in r²SCAN+rVV10, which lies below the bound molecule but wasn't counted as whole. A molecule that settles there is held more firmly, and may face higher barriers, than is given."]}}, "bare HfO₂": {"cell": "1.19 nm², 93 atoms before the gas, 1×1 k-points and 540 eV", "whole_molecule": {"held_by": "2 bonds between its O and the face's Hf and 1 bond between its Ru and the face's O", "shortest_distances_Å": {"its O to the face's Hf": 2.11, "its Ru to the face's O": 1.95}, "its_most_stretched_bond": "Ru–O, by 8%", "bader_charge_of_the_bound_molecule_e": -0.35, "binding_energy_eV": {"r²SCAN+rVV10": -1.51, "rev-vdW-DF2": -1.17, "optB88-vdW": -1.33, "HSE06-D3(BJ)": -1.25, "spread": "0.34 eV (23%)"}, "vibrations": "calculated", "desorption": {"log10_prefactor_per_second_at_250_C": 17.1, "log10_rate_constant_per_second": {"r²SCAN+rVV10": [0.3, 3.6, 5.7], "rev-vdW-DF2": [4.4, 6.8, 8.5], "optB88-vdW": [2.5, 5.3, 7.2], "HSE06-D3(BJ)": [3.4, 6.0, 7.8], "spread": [4.1, 3.2, 2.8]}}}, "reactions": "None was found, of the sorts that are searched."}}, "co_reactant_on_the_clean_surface": {"Ru(0001)": {"cell": "1.01 nm², 64 atoms before the gas, 3×3 k-points and 510 eV", "doubts": ["Some of these results are doubtful; see the notes after them."], "whole_molecule": {"held_by": "2 bonds between its H and the face's Ru", "shortest_distances_Å": {"its H to the face's Ru": 1.7}, "its_most_stretched_bond": "H–H, by 28%", "bader_charge_of_the_bound_molecule_e": -0.07, "binding_energy_eV": {"r²SCAN+rVV10": -0.68, "rev-vdW-DF2": -0.51, "optB88-vdW": -0.43, "spread": "0.25 eV (37%)"}, "vibrations": "calculated", "desorption": {"log10_prefactor_per_second_at_250_C": 14.7, "log10_rate_constant_per_second": {"r²SCAN+rVV10": [7.1, 8.5, 9.5], "rev-vdW-DF2": [9.1, 10.2, 10.9], "optB88-vdW": [10.1, 11.0, 11.6], "spread": [3.0, 2.5, 2.1]}}}, "fastest_reaction_by_r²SCAN+rVV10_at_250_C": {"equation": "H₂ → H* + H*", "doubts": ["Some of these results are doubtful; see the notes after them."], "sort": "scission of its H–H bond", "lengths_at_its_top_Å": {"H–H, parting": 1.17}, "bader_charge_of_the_gas's_atoms_at_its_end_e": -0.56, "barrier_eV": {"r²SCAN+rVV10": 0.02, "rev-vdW-DF2": 0.03, "optB88-vdW": 0.04, "spread": "0.02 eV"}, "top_eV": {"r²SCAN+rVV10": -0.66, "rev-vdW-DF2": -0.48, "optB88-vdW": -0.38, "spread": "0.28 eV (42%)"}, "reaction_energy_eV": {"r²SCAN+rVV10": -1.38, "rev-vdW-DF2": -1.17, "optB88-vdW": -1.04, "spread": "0.34 eV (25%)"}, "vibrations": "calculated", "notes_on_the_results": {"doubts": ["By r²SCAN+rVV10 at 250 °C its H could return within a second, so its rate holds only if that H is carried off."]}}, "log10_rate_of_the_fastest_reaction_per_site_per_second": {"r²SCAN+rVV10": [6.3, 6.2, 6.2], "rev-vdW-DF2": [6.3, 6.2, 6.2], "optB88-vdW": [6.3, 6.2, 6.2], "spread": [0.0, 0.0, 0.0]}, "notes_on_the_results": {"doubts": ["The bound molecule has a bond far longer than in the gas (H–H, by 28%), so it's only loosely called whole."]}}}, "comparison": {"about": "These are calculated steps on ideal slabs, and no forecast of whether or where a film grows, even where the methods agree. A rule that we built on such steps called 22 of 50 published cases of selective deposition rightly (44%), where always saying “no selectivity” gets 25. What follows comes from the same states as the rates above. The precursor's uptake is how often an empty site gains it for at least a second. Where the bound molecule stays that long, every collision is assumed to count, less any that a calculated saddle before that state turns back. Otherwise it's the collisions times the chance of its likeliest reaction that leaves its central atom there. It has a range where a product can fall back or carry that atom off, or where the whole molecule, if it ignored its neighbours, would fill most sites but leaves within a second, as the further step that uses that state up takes a second or no time. Where r²SCAN+rVV10 has a by-product leave within that second, its calculated exit is the further step, and gives no range.", "at_250_C": "By r²SCAN+rVV10, on Ru(0001) the precursor binds by 4.8 eV and stays, and is assumed to be taken up at every collision, which is an upper limit, as any barrier on its way in is left out. On bare HfO₂ the precursor soon desorbs, and has no reaction, as far as our few DFT runs show, that leaves its central atom there."}}